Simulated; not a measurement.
{"series": "Rh(CF3C(O)CC(CF3)O)(CO)2* → Rh(CO)2* + CF3C(O)CC(CF3)O*, on the clean faces of conductors", "what_changes": "the face", "about": "These values are gathered from the members' own records, and the series may have further members that aren't given here. A pair of members is compared in the methods that have both. The methods disagree on it if two put it in opposite orders, each by more than any stated margin, and it's otherwise too close to tell if one is within that margin. Signs are counted likewise. A percentage is null where the mean size is within the margin. Agreement between methods doesn't show that they're right.", "quantities": [{"quantity": "the reaction's energy, in eV", "methods_and_checks": ["Plane-wave PAW DFT. rev-vdW-DF2 made the structures and vibrations, from starts that learned potentials proposed, and r²SCAN+rVV10, optB88-vdW and RPBE are single points on those structures. optB88-vdW is close kin to rev-vdW-DF2, so their agreement shows little, and RPBE has no dispersion, so it binds large fragments too weakly. A star marks what is adsorbed. Each fragment is alone in its cell on a clean face, where a film that grows is crowded and rough. Energies are electronic, with no zero-point energy unless they say so. Against 9 binding energies of H, O and small molecules on Ru, Rh and Ir, derived from measurements, the mean absolute error was 0.33 eV (29% of the mean size) in rev-vdW-DF2, 0.49 (43%) in r²SCAN+rVV10, 0.33 (29%) in optB88-vdW and 0.29 (25%) in RPBE. In rev-vdW-DF2, all of them were too strong. RPBE's error is mostly that of NH₃ and two alkanes, which it binds too weakly or not at all. In rev-vdW-DF2, 7 differences between them of over 0.2 eV (0.61 on average) were 25% off, and 100% had the right sign. So rev-vdW-DF2 missed our pass mark (0.2 eV and 25%, with differences under 50% off and 85% right in sign). Trends between faces are barely tested. No measured case had a halogen, a precursor or a large ligand, or was on Mo or a compound. In all 26 whole reactions that were checked against tabulated enthalpies (of metal halides, carbonyls and RuO₄), all four methods put the way from the gaseous precursor to the film too far uphill, by a mean 1.6 to 1.9 eV a molecule (47% to 57% of the mean size). Their spread doesn't show this error, and how it's shared among the steps is unknown."], "members": [{"member": "Rh(100)", "rev-vdW-DF2": -0.46, "r²SCAN+rVV10": -0.48, "optB88-vdW": -0.47, "RPBE": -0.58}, {"member": "Rh(111)", "note": "Rh(CO)2* has a ligand that touches its Rh only by another atom than the usual C, which is 2.59 Å away.", "rev-vdW-DF2": 0.03, "r²SCAN+rVV10": 0.06, "optB88-vdW": 0.05, "RPBE": -0.29}, {"member": "Rh(211)", "rev-vdW-DF2": -0.02, "r²SCAN+rVV10": -0.29, "optB88-vdW": 0.15, "RPBE": 0.75}], "agreement": {"margin": 0.05, "all methods but RPBE": {"on_each_member's_sign": {"agree": 1, "disagree": 1, "too_close_to_tell": 1}, "on_each_pair's_order": {"agree": 2, "disagree": 1}}, "all methods": {"on_each_member's_sign": {"agree": 1, "disagree": 2}, "on_each_pair's_order": {"agree": 2, "disagree": 1}}, "r²SCAN+rVV10 against rev-vdW-DF2": {"on_each_member's_sign": {"agree": 1, "disagree": 0, "too_close_to_tell": 2}, "on_each_pair's_order": {"agree": 2, "disagree": 0, "too_close_to_tell": 1}, "mean_difference": -0.0867, "mean_absolute_difference_as_percent_of_the_mean_size": 62.7, "mean_absolute_difference_in_changes_between_members_as_percent_of_their_mean_size": 61.2}, "optB88-vdW against rev-vdW-DF2": {"on_each_member's_sign": {"agree": 1, "disagree": 0, "too_close_to_tell": 2}, "on_each_pair's_order": {"agree": 2, "disagree": 0, "too_close_to_tell": 1}, "mean_difference": 0.06, "mean_absolute_difference_as_percent_of_the_mean_size": 39.2, "mean_absolute_difference_in_changes_between_members_as_percent_of_their_mean_size": 36.7}, "RPBE against rev-vdW-DF2": {"on_each_member's_sign": {"agree": 1, "disagree": 0, "too_close_to_tell": 2}, "on_each_pair's_order": {"agree": 2, "disagree": 0, "too_close_to_tell": 1}, "mean_difference": 0.11, "mean_absolute_difference_as_percent_of_the_mean_size": 237.3, "mean_absolute_difference_in_changes_between_members_as_percent_of_their_mean_size": 222.4}}}, {"quantity": "the barrier, as the rise from the reactants to the highest of them, the top and the products, in eV", "methods_and_checks": ["Plane-wave PAW DFT. rev-vdW-DF2 made the structures and vibrations, from starts that learned potentials proposed, and r²SCAN+rVV10, optB88-vdW and RPBE are single points on those structures. optB88-vdW is close kin to rev-vdW-DF2, so their agreement shows little, and RPBE has no dispersion, so it binds large fragments too weakly. A star marks what is adsorbed. Each fragment is alone in its cell on a clean face, where a film that grows is crowded and rough. Energies are electronic, with no zero-point energy unless they say so. Against 15 barriers of small molecules on Ru, Rh, Ir and NiAl, derived from measurements (three are those of functionals that match molecular beams, one of them RPBE), the mean absolute error was 0.41 eV (46% of the mean size) in rev-vdW-DF2, 0.50 (55%) in r²SCAN+rVV10, 0.35 (39%) in optB88-vdW and 0.16 (18%) in RPBE. On average rev-vdW-DF2 put the 7 from the gas 0.56 eV (77%) too low, the 5 splittings on the surface 0.29 eV (31%) too low and the 3 recombinations 0.28 eV (22%) too high. In rev-vdW-DF2, 29 differences between them of over 0.2 eV (0.87 on average) were 58% off, and 86% had the right sign. So rev-vdW-DF2 missed our pass mark (0.2 eV and 25%, with differences under 50% off and 85% right in sign). RPBE met it. Trends between faces are barely tested. No measured case had a halogen, a precursor or a large ligand, or was on Mo or a silicide. In all 26 whole reactions that were checked against tabulated enthalpies (of metal halides, carbonyls and RuO₄), all four methods put the way from the gaseous precursor to the film too far uphill, by a mean 1.6 to 1.9 eV a molecule (47% to 57% of the mean size). Their spread doesn't show this error, and how it's shared among the steps is unknown."], "members": [{"member": "Rh(100)", "note": "On the lowest proposed path DFT couldn't converge this step's saddle, so the barrier is only an estimate, which may be too high or too low.", "rev-vdW-DF2": 0.56, "r²SCAN+rVV10": 0.5, "optB88-vdW": 0.55, "RPBE": 0.62}, {"member": "Rh(111)", "note": "Rh(CO)2* has a ligand that touches its Rh only by another atom than the usual C, which is 2.59 Å away. On a rigid slab the saddle has no imaginary mode, so its lowest one is left out of the rates. ", "rev-vdW-DF2": 0.34, "r²SCAN+rVV10": 0.38, "optB88-vdW": 0.31, "RPBE": 0.12}, {"member": "Rh(211)", "rev-vdW-DF2": 0.77, "r²SCAN+rVV10": 0.71, "optB88-vdW": 0.81, "RPBE": 1.07}], "agreement": {"margin": 0.05, "all methods but RPBE": {"on_each_member's_sign": {"agree": 3, "disagree": 0}, "on_each_pair's_order": {"agree": 3, "disagree": 0}}, "all methods": {"on_each_member's_sign": {"agree": 3, "disagree": 0}, "on_each_pair's_order": {"agree": 3, "disagree": 0}}, "r²SCAN+rVV10 against rev-vdW-DF2": {"on_each_member's_sign": {"agree": 3, "disagree": 0}, "on_each_pair's_order": {"agree": 3, "disagree": 0}, "mean_difference": -0.0267, "mean_absolute_difference_as_percent_of_the_mean_size": 9.6, "mean_absolute_difference_in_changes_between_members_as_percent_of_their_mean_size": 23.3}, "optB88-vdW against rev-vdW-DF2": {"on_each_member's_sign": {"agree": 3, "disagree": 0}, "on_each_pair's_order": {"agree": 3, "disagree": 0}, "mean_difference": 0.0, "mean_absolute_difference_as_percent_of_the_mean_size": 4.8, "mean_absolute_difference_in_changes_between_members_as_percent_of_their_mean_size": 16.3}, "RPBE against rev-vdW-DF2": {"on_each_member's_sign": {"agree": 3, "disagree": 0}, "on_each_pair's_order": {"agree": 3, "disagree": 0}, "mean_difference": 0.0467, "mean_absolute_difference_as_percent_of_the_mean_size": 34.7, "mean_absolute_difference_in_changes_between_members_as_percent_of_their_mean_size": 120.9}}}]}